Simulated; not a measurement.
{"formula": "Zr2CrNiIr2Al2", "space_group": "P-4m2", "property": "magnetic ground state among collinear orders", "method": {"name": "r²SCAN", "program": "dft", "known_error": "On metals of V to Ni other than oxides and halides in our tests, it told rightly whether a magnet has a net moment or is an antiferromagnet in 82 of 96, made strong magnets' net moments 14% too large on average, and gave moments to 13 of 22 that have no magnetic order. Its competing phases and elements may have used any of our builds. Put on one zero, their energies agreed within 0.13 meV per atom in nine of ten, but about one magnetic run in fifty ended in another state."}, "notes": ["The moments are spins alone, and a site's is that within a sphere whose radius is about 0.4 of its atom's shortest bond.", "A label such as Ir1 counts that element's sites, in the structure's order.", "The values with spin–orbit coupling rest on a further run, with no atom moved and the spins started along c. All the others leave it out.", "The polarisation is averaged over about 0.1 eV.", "Moments that are too large can reverse the polarisation's sign, as they do in iron.", "r²SCAN puts the magnetic metals Cr, Fe and Co too low in energy beside many of their compounds, so one that has been made can seem unstable, most of all where that element is among its competing phases.", "In our tests r²SCAN made most magnetic metals' net moments too large, a few by over half. A weak moment can be several times too large, and even a large one may not be real."], "caution": "Some of these results are doubtful; see the notes after them.", "structure": {"cell": {"a": 4.316, "c": 6.685}, "sites": [["Zr", "2g", 0, 0.5, 0.2558], ["Cr", "1a", 0, 0, 0], ["Ni", "1c", 0.5, 0.5, 0.5], ["Ir", "1b", 0.5, 0.5, 0], ["Ir", "1d", 0, 0, 0.5], ["Al", "2g", 0, 0.5, 0.7415]], "relaxed_in": "r²SCAN", "starting_structure": "a calculated one from the Open Quantum Materials Database"}, "values": {"magnetic_order": "ferrimagnetic", "kind_of_order_is_decided_in_this_method": true, "net_moment_μB_per_formula_unit": 2.03, "magnetisation_T": 0.19, "site_moments_μB": {"Zr": -0.1, "Cr": 3.18, "Ni": -0.77, "Ir1": -0.06, "Ir2": -0.05, "Al": -0.05}, "spin_polarisation_at_fermi_level_percent": 68, "with_spin_orbit": {"sizes_of_spin_moments_μB": {"Cr": 3.17, "Ni": 0.76}, "net_spin_moment_μB_per_formula_unit": 2.05}, "without_it_on_the_same_k_points": {"sizes_of_spin_moments_μB": {"Cr": 3.17, "Ni": 0.76}, "net_spin_moment_μB_per_formula_unit": 2.05}, "list_of_orders": [{"order": "parallel spins on Cr with Ni opposed", "energy_meV_per_magnetic_atom": 0}, {"order": "spins opposed in 1/4 of the Cr–Cr pairs at 4.32 Å and none at 6.69 Å", "energy_meV_per_magnetic_atom": 28}, {"order": "spins opposed in half of the Cr–Cr pairs at 4.32 Å and none at 6.69 Å", "energy_meV_per_magnetic_atom": 77}, {"order": "spins opposed in all of the Cr–Cr pairs at 4.32 Å and none at 6.69 Å", "energy_meV_per_magnetic_atom": 104}]}, "ground_state": {"method": "r²SCAN", "program": "dft", "energy_above_hull_meV_per_atom": 62}, "notes_on_the_results": {"notes": ["By their coarse meshes of k-points, the list's energies can be several meV off.", "Spins are parallel out to 4.32 Å, and opposed in all of the Cr–Ni pairs at 4.53 Å and in none of the Cr–Cr pairs at 6.10 Å.", "This is the lowest state found from eight collinear starts. The list's distances and energies, per Cr or Ni atom, are from rougher runs with fewer k-points, on the structure relaxed from parallel spins. With the two compared states relaxed and with the full k-points, the best other state whose large spins aren't parallel lies 25 meV per Cr or Ni atom higher. The best other state turns over less often than the simplest orders do, as with two layers up and two down, or unevenly, as with one spin in four. Against parallel spins, the lowest of the simplest lies at +77 meV per Cr or Ni atom in the rougher runs. The list leaves out further states, from +107 up.", "The minority spin has a gap of 0.30 eV, with the Fermi level within 0.05 eV of its lower edge."]}}